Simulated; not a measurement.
{"formula": "LiB3O5", "space_group": "Pna2_1", "property": "band gap under pressure", "method": {"name": "r²SCAN, from cells of slightly less and more volume with the shape and atoms relaxed, at 0 K", "program": "dft", "known_error": "In our tests of r²SCAN on nine mostly stiff crystals without moments, the gap's dE/d ln V was on average 1.0 eV from the measured one and its dE/dP 7 meV per GPa, though a soft crystal's error per GPa can be many times that."}, "notes": ["The remaining notes are on the crystal's structure and ground state.", "The gap in r²SCAN is typically 20 to 30% too narrow, by our tests."], "values": {"gap_slope_with_pressure_meV_per_GPa": 55.9, "gap_slope_with_log_volume_eV": -4.84, "least_direct_gap_slope_with_log_volume_eV": -4.84, "hydrostatic_bulk_modulus_GPa": 86.5}, "structure": {"cell": {"a": 8.383, "b": 7.346, "c": 5.188}, "sites": [["Li", "4a", 0.0826, 0.0685, 0], ["B", "4a", 0.0093, 0.6647, 0.1368], ["B", "4a", 0.1575, 0.7486, 0.7591], ["B", "4a", 0.195, 0.4422, 0.9407], ["O", "4a", 0.0589, 0.7986, 0.963], ["O", "4a", 0.0854, 0.5033, 0.1412], ["O", "4a", 0.1164, 0.2941, 0.7934], ["O", "4a", 0.1601, 0.8733, 0.5637], ["O", "4a", 0.2405, 0.5901, 0.7596]], "relaxed_in": "r²SCAN", "starting_structure": "a measured one from the Crystallography Open Database"}, "ground_state": {"method": "r²SCAN", "program": "dft", "energy_above_hull_meV_per_atom": 0, "band_gap_eV": 7.17, "magnetic_order": "none"}, "notes_on_the_results": {"notes": ["With 2% less and more volume (steps of 0.02 in ln V), and the shape and atoms relaxed, the pressure changes by +1.80 and −1.66 GPa, which is a bulk modulus of 86.5 GPa. Each 1% of volume changes a by 0.51%, b by 0.25% and c by 0.25%.", "The r²SCAN gap changes by +97 meV when squeezed and by −96 meV when stretched, so dE/d ln V is −4.84 eV and dE/dP is 55.9 meV per GPa.", "The gap stays direct, so the least direct gap has nearly the same slope."]}, "run_times": {"this_property": ["r²SCAN relaxation in a fixed cell, 8 runs (36 atoms, 120 k-points): from 17 s (1 step) to 35 s (6 steps) on 16 vCPUs (AMD EPYC), summing to 3.6 min.", "r²SCAN single point with band energies, 3 runs (36 atoms, bands at 45 k-points): from 13 s (36 k-points) to 15 s (45 k-points) on 16 vCPUs (AMD EPYC), summing to 42 s.", "Together these used 70 vCPU-minutes."]}}